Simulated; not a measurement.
{"formula": "Cu3Ag4", "space_group": "I4/mmm", "property": "plasma frequency and Fermi velocity", "method": {"name": "r²SCAN", "program": "The DFT code and BoltzTraP2 26.3.1", "known_error": "In our tests on 28 metals, its plasma frequencies missed the measured ones by 13% in the median and were mostly too high, most of all in the magnets Fe and FeSn, at 1.7 and 2.6 times the measured."}, "notes": ["BoltzTraP2 interpolated the bands from 2990 irreducible k-points. The sums over the Fermi surface are at 300 K, without spin–orbit coupling. The plasma frequency is Drude's, unscreened. All electrons are taken to have one mean free path λ, which isn't calculated. Correlations that make electrons heavier are left out."], "values": {"plasma_frequency_eV": 8.52, "rms_fermi_velocity_1e5_m_per_s": 12.2, "resistivity_times_mean_free_path_1e-16_ohm_m2": 8.49, "lowest_plasma_frequency_eV": 8.49, "highest_plasma_frequency_eV": 8.53, "resistivity_times_mean_free_path_along_best_axis_1e-16_ohm_m2": 8.19, "resistivity_times_mean_free_path_along_worst_axis_1e-16_ohm_m2": 9.18}, "structure": {"cell": {"a": 2.868, "c": 25.171}, "sites": [["Cu", "2a", 0, 0, 0], ["Cu", "4e", 0, 0, 0.4447], ["Ag", "4e", 0, 0, 0.1256], ["Ag", "4e", 0, 0, 0.2914]], "relaxed_in": "r²SCAN", "starting_structure": "a calculated one from the Open Quantum Materials Database"}, "ground_state": {"method": "r²SCAN", "program": "dft", "energy_above_hull_meV_per_atom": 52, "magnetic_order": "none"}, "notes_on_the_results": {"notes": ["The plasma frequency is 8.53 eV in the ab plane and 8.49 along c, with a root mean square of 8.52. On their own k-mesh, these sums have 0.28 states per eV and atom at the Fermi level.", "The resistivity times λ is 8.19 × 10⁻¹⁶ Ω m² in the ab plane and 9.18 along c, with a harmonic mean of 8.49."]}, "run_times": {"this_property": ["r²SCAN single point with band energies, 2 runs (7 atoms, 400 k-points): 14 s (bands at 92 k-points) and 21 s (bands at 198 k-points) on 4 vCPUs (AMD EPYC).", "r²SCAN single point with band energies, 10 runs (7 atoms, 400 k-points): from 10 s (bands at 513 k-points) to 18 s (bands at 650 k-points) on 16 vCPUs (AMD EPYC), summing to 2.0 min.", "BoltzTraP2, band interpolation and Boltzmann transport, 5 runs (7 atoms, 7 bands): from 10 s (92 irreducible k-points) to 77 s (2,990 irreducible k-points) on 4 vCPUs (AMD EPYC), summing to 2.3 min.", "Together these used 44 vCPU-minutes."]}}